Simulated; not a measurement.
{"formula": "PbSe", "space_group": "Fm-3m", "property": "point defect", "of": {"defect": "F on Se's site"}, "method": {"name": "HSE06 supercell at one k-point, with the atoms held where r²SCAN+rVV10 left them after a search in PBEsol, and corrected for its size", "program": "VASP 6.6.1, with our DFT code for the band gap and the permittivities, and pydefect 0.10.1 for the correction", "known_error": "Twenty donors' levels were 0.13 eV from measured ones on average, but the eight deeper than 0.1 eV were 0.3 off and the worst 1.2."}, "notes": ["Charges from +1 to −1 were calculated, in a supercell of 54 atoms whose images lie 13.0 Å apart. There, at one mean-value k-point, away from Γ, VASP relaxed ten defect structures with PBEsol, and then, with r²SCAN+rVV10, the best at each charge that the defect held. A relaxation stops, often at its first step in the second functional, once it is predicted to gain under 4 meV more in the first or 8 meV in the second, and that gain is counted. One that runs out of steps may have up to 50 meV left. The size correction (after Kumagai and Oba) uses a static permittivity of over 200.", "Only the nearest neighbours are listed, so longer bonds may be left out.", "A shallow level's depth isn't the hybrid's own, since the model takes its mass and permittivity from the study in r²SCAN.", "The remaining notes are on the crystal's structure and ground state.", "Without spin–orbit coupling, the gap in r²SCAN+rVV10 of a compound of Pb, Bi or Po can be far wider than the real one, as it is in PbTe and Bi₂Te₃.", "With spin–orbit coupling a gap in r²SCAN+rVV10 is usually too narrow, so it needn't be nearer the real one than the gap without."], "caution": "Some of these results are doubtful; see the notes after them.", "values": {"host_band_gap_eV": 0.72, "stable_charges": [1, 0], "further_charges_may_be_stable": true, "transition_levels": [{"charges": "+1/0", "above_valence_band_eV": 0.72, "below_conduction_band_eV": 0.0, "kind": "shallow donor"}]}, "structure": {"cell": {"a": 6.14}, "sites": [["Pb", "4a", 0, 0, 0], ["Se", "4b", 0.5, 0.5, 0.5]], "relaxed_in": "r²SCAN+rVV10", "starting_structure": "a calculated one from the Materials Project"}, "ground_state": {"method": "r²SCAN+rVV10", "program": "our DFT code", "energy_above_hull_meV_per_atom": 0, "magnetic_order": "none"}, "notes_on_the_results": {"notes": ["VASP then ran HSE06 on two of the defect's structures and on the perfect cell, with the atoms held. Those are the states that were stable in r²SCAN or might become so, and the hybrid hasn't tested any other charge. The valence-band top is the perfect cell's highest level, moved by r²SCAN's step from its k-point to the true top, and the gap of 0.7 eV is HSE06's by our DFT code. Spin–orbit coupling is left out, and may narrow that gap by up to about 1 eV.", "As the Fermi level rises through the gap, the defect's charge goes from +1 to 0. (+1/0) is shallow: no deeper state of its electron was found, and a hydrogen-like model with a calculated band mass of 0.17 free-electron masses binds it by under 0.01 eV. No negative state was found to be stable in the gap.", "Counting from the valence-band top, the study from r²SCAN+rVV10's energies, in the same gap, has (+1/0) shallow, under 0.01 eV from the conduction-band bottom by a hydrogen-like model.", "At a charge of +1, it has 3 Pb at 2.47 to 2.76 Å, where Se had 6 Pb at 3.07 Å (of which 3 Pb are now 3.76 to 3.81 Å away), and lies 0.8 Å off the site.", "In HSE06 some of the charge is in a band at a charge of 0, so that state is left out.", "At a charge of −1 the extra electrons spread widely from each of the search's usual starting structures that settled in PBEsol, whose conduction band lies too low. So three distorted starting structures were relaxed again at a k-point where that band lies 0.86 eV higher. None gave a settled structure with those electrons localised in the gap. A DX centre isn't ruled out.", "These further numbers aren't settled. A state at a charge of 0 isn't counted, since some of the charge is in a band. If it is counted, then by HSE06's own states, at +1 and 0, (+1/0) lies 0.16 eV inside the conduction band. The energy of so spread an electron depends on the cell. At its one k-point, the perfect crystal's lowest empty level lies 0.42 eV above the conduction-band bottom, and the electron gains up to 0.08 eV by exchange with itself.", "The remaining notes are on the crystal's structure and ground state.", "The crystal's relaxation began in space group Pnma with 8 atoms in the primitive cell, and ended within 0.03 Å of the higher symmetry of space group Fm-3m.", "An estimate puts this formula's other structure higher. It rests on a stored DFT result in our DFT code's r²SCAN+rVV10."]}, "run_times": {"this_property": ["Our DFT code, r²SCAN single point, 2 runs (2 atoms): 3 s (6×6×6 k-mesh) and 4 s (9×9×9 k-mesh) on 4 vCPUs (AMD EPYC).", "Our DFT code, r²SCAN single point with band energies, 3 runs (2 atoms, 7×7×7 k-mesh): from 3 s (bands at 73 k-points) to 4 s (bands at 4 k-points) on 4 vCPUs (AMD EPYC), summing to 10 s.", "Our DFT code, HSE06 single point (2 atoms, 6×6×6 k-mesh): 6 s on 16 vCPUs (AMD EPYC).", "Our DFT code, r²SCAN DFPT Γ-point phonons, permittivity and Born charges with their ground state (2 atoms, 9×9×9 k-mesh, further k-points of its own for the field's response): 20 s on 4 vCPUs (AMD EPYC).", "Our DFT code, r²SCAN DFPT Γ-point phonons with their ground state (2 atoms, 14×14×14 k-mesh): 7 s on 16 vCPUs (AMD EPYC).", "pydefect, finite-size charge corrections, 9 runs: 2 to 3 s each on 4 vCPUs (AMD EPYC), summing to 21 s.", "Its runs, timed or not, include those on the perfect crystal, and the semilocal search for the defect's structures."]}}